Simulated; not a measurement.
{"formula": "Ba2YGaTe5", "space_group": "Cmc2_1", "property": "point defect", "of": {"defect": "interstitial H"}, "method": {"name": "HSE06 supercell at one k-point, with the atoms held where r²SCAN+rVV10 left them after a search in PBEsol, and corrected for its size", "program": "VASP 6.6.1, with our DFT code for the band gap and the permittivities, and pydefect 0.10.1 for the correction", "known_error": "Hydrogen's levels were 0.09 eV from measured ones on average in eight semiconductors."}, "notes": ["Charges from +1 to −1 were calculated, in a supercell of 54 atoms whose images lie 12.1 Å apart. There, at one mean-value k-point, away from Γ, VASP relaxed eleven defect structures with PBEsol, and then, with r²SCAN+rVV10, the best at each charge that the defect held. A relaxation stops, often at its first step in the second functional, once it is predicted to gain under 4 meV more in the first or 8 meV in the second, and that gain is counted. One that runs out of steps may have up to 50 meV left. The size correction (after Kumagai and Oba) uses a static permittivity of 13.4 to 14.4 by axis.", "Only its likeliest places were calculated, so a lower one may have been missed. Only the nearest neighbours are listed, so longer bonds may be left out.", "The remaining notes are on the crystal's structure and ground state.", "Without spin–orbit coupling, a narrow gap in r²SCAN+rVV10 of a compound of Sb, Te, Hg or Tl can be too wide as well as too narrow.", "With spin–orbit coupling a gap in r²SCAN+rVV10 is usually too narrow, so it needn't be nearer the real one than the gap without."], "caution": "Some of these results are doubtful; see the notes after them.", "values": {"host_band_gap_eV": 1.08, "stable_charges": [1, -1], "further_charges_may_be_stable": true, "transition_levels": [{"charges": "+1/-1", "above_valence_band_eV": 1.03, "below_conduction_band_eV": 0.05}]}, "structure": {"cell": {"a": 4.467, "b": 20.16, "c": 14.149}, "sites": [["Ba", "4a", 0, 0.1215, 0], ["Ba", "4a", 0, 0.1268, 0.3612], ["Y", "4a", 0, 0.204, 0.6625], ["Ga", "4a", 0, 0.4405, 0.2609], ["Te", "4a", 0, 0.0439, 0.653], ["Te", "4a", 0, 0.2969, 0.0175], ["Te", "4a", 0, 0.3126, 0.3168], ["Te", "4a", 0, 0.3518, 0.6795], ["Te", "4a", 0, 0.4984, 0.9207]], "relaxed_in": "r²SCAN+rVV10", "starting_structure": "a measured one from the Crystallography Open Database"}, "ground_state": {"method": "r²SCAN+rVV10", "program": "our DFT code", "energy_above_hull_meV_per_atom": 0, "magnetic_order": "none"}, "notes_on_the_results": {"notes": ["VASP then ran HSE06 on three of the defect's structures and on the perfect cell, with the atoms held. Those are the states that were stable in r²SCAN or might become so, and the hybrid hasn't tested any other charge. The valence-band top is the perfect cell's highest level, moved by r²SCAN's step from its k-point to the true top, and the gap of 1.1 eV is HSE06's by our DFT code. These values leave out spin–orbit coupling, which narrows the ground state's gap by 0.23 eV.", "As the Fermi level rises through the gap, the defect's charge goes from +1 to −1. (+1/−1) lies 1.03 eV above the valence-band top and 0.05 eV below the conduction-band bottom. It takes more than one electron at once, but there the charge 0 lies 0.03 eV higher by a hydrogen-like estimate, so near that a negative U isn't shown.", "Counting from the valence-band top, the study from r²SCAN+rVV10's energies, in the same gap, has (+1/−1) at 0.99 eV.", "At a charge of +1, it has 1 Te at 1.72 Å. At a charge of −1, it has 1 Y at 2.05 Å and 1 Ba at 2.63 Å.", "The level (+1/−1) lies so near the conduction-band bottom that the charge −1 may not be stable."]}, "run_times": {"this_property": ["Our DFT code, r²SCAN single point (18 atoms, 20 k-points): 29 s on 4 vCPUs (AMD EPYC).", "Our DFT code, r²SCAN single point (18 atoms, 81 k-points): 22 s on 16 vCPUs (AMD EPYC).", "Our DFT code, r²SCAN single point with band energies, 2 runs (18 atoms, 40 k-points): 23 s (bands at 16 k-points) and 54 s (bands at 66 k-points) on 16 vCPUs (AMD EPYC).", "Our DFT code, r²SCAN single point with band energies (18 atoms, 40 k-points, bands at 4 k-points): 37 s on 4 vCPUs (AMD EPYC 9R45).", "Our DFT code, HSE06 single point with band energies (18 atoms, 24 k-points, bands at 1 k-point): 4.0 min on 32 vCPUs (AMD EPYC).", "Our DFT code, r²SCAN DFPT Γ-point phonons, permittivity and Born charges with their ground state (18 atoms, 81 k-points, further k-points of its own for the field's response): 16 s on one H100 GPU.", "pydefect, finite-size charge corrections, 13 runs: 2 to 3 s each on 4 vCPUs (AMD EPYC), summing to 36 s.", "Its runs, timed or not, include those on the perfect crystal, and the semilocal search for the defect's structures."]}}